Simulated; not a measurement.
{"formula": "C2H8AgN2O4Re", "space_group": "P-1", "property": "orbital make-up of the electronic states", "method": {"name": "r²SCAN+rVV10, with Löwdin's projections of the states", "program": "our DFT code", "known_error": "In our tests on 61 crystals, our DFT code and VASP agreed within 0.05 eV on a centre and 1 point on a share nine times in ten, but another choice of orbitals often changes a share by 10 to 60% of itself, and typically moves a centre by 0.1 eV, or by 0.3 for an early metal's d and 0.7 for a metal's p."}, "notes": ["Our DFT code projects the states on free atoms' orbitals, made orthogonal by Löwdin's method, and our own script averages over energy, so counts and shares are approximate.", "A shell's centre is the mean energy of the middle 80% of its filled states, over all its element's atoms, and its marks are the means around their 10% and 90% points. Its count includes its share of the bonds, so a formally empty shell has one too.", "What a shell has below the lowest energy that is counted, as in the 2s bands of N, O and F, is left out, so its count can be short.", "Energies are from the valence-band top, and states are counted down to −12 eV. A shell may have gaps between its marks, so its centre is a mean and needn't be a level. Weight in a distant band can pull a mark far out, and the centre too.", "The shares of the highest filled and the lowest empty state are means over any states that are degenerate with them. Those within 0.3 eV can differ, since a flatter band nearby can outweigh that state.", "The rest of the states lies in shells that aren't named, such as most elements' outer s, or in no orbital, as between the atoms. Most metals' empty p shells aren't projected on, so their neighbours' counts and shares take in part of that weight.", "These states are calculated without spin–orbit coupling, which would split Re 5d.", "The remaining notes are on the crystal's structure and ground state.", "r²SCAN+rVV10 puts Cu's and Ag's filled d levels too high, so such a compound's gap is typically 0.6 to 1.1 eV too narrow, and can close."], "values": {"filled_shells": {"Ag 4d": {"electrons_per_atom": 9.8, "centre_eV": -2.4, "lower_mark_eV": -3.9, "upper_mark_eV": -1.2}, "Re 5d": {"electrons_per_atom": 3.9, "centre_eV": -5.77, "lower_mark_eV": -6.2, "upper_mark_eV": -5.3}, "C 2p": {"electrons_per_atom": 2.9, "centre_eV": -5.5, "lower_mark_eV": -8.6, "upper_mark_eV": -3.0}, "O 2p": {"electrons_per_atom": 4.7, "centre_eV": -3.61, "lower_mark_eV": -6.0, "upper_mark_eV": -2.1}, "N 2p": {"electrons_per_atom": 4.0, "centre_eV": -5.7, "lower_mark_eV": -8.6, "upper_mark_eV": -1.7}, "H 1s": {"electrons_per_atom": 0.6, "centre_eV": -6.07, "lower_mark_eV": -9.8, "upper_mark_eV": -2.7}}, "shares_within_0.3_eV_of_the_valence_band_top_percent": {"Ag 4d": 46, "N 2p": 26, "O 2p": 3, "H 1s": 2, "C 2p": 2, "Re 5d": 1, "the rest": 21}, "shares_within_0.3_eV_of_the_conduction_band_bottom_percent": {"Re 5d": 48, "O 2p": 44, "H 1s": 1, "N 2p": 1, "the rest": 5}, "shares_of_the_highest_filled_state_percent": {"Ag 4d": 46, "N 2p": 28, "O 2p": 3, "C 2p": 2, "H 1s": 2, "the rest": 19}, "shares_of_the_lowest_empty_state_percent": {"Re 5d": 47, "O 2p": 40, "H 1s": 3, "Ag 4d": 1, "N 2p": 1, "the rest": 8}}, "structure": {"cell": {"a": 7.34, "b": 8.043, "c": 8.049, "alpha": 117.93, "beta": 115.11, "gamma": 92.67}, "sites": [["Ag", "2i", 0.1507, 0.1018, 0.246], ["Re", "2i", 0.2422, 0.6552, 0.9974], ["C", "2i", 0.0958, 0.9758, 0.5595], ["C", "2i", 0.4747, 0.5584, 0.5889], ["O", "2i", 0.0245, 0.3664, 0.1161], ["O", "2i", 0.2695, 0.4227, 0.8795], ["O", "2i", 0.3565, 0.7664, 0.2757], ["O", "2i", 0.3636, 0.8024, 0.9464], ["N", "2i", 0.1235, 0.0242, 0.7714], ["N", "2i", 0.4618, 0.2297, 0.3292], ["H", "2i", 0.0741, 0.818, 0.4612], ["H", "2i", 0.1711, 0.1744, 0.8718], ["H", "2i", 0.2372, 0.0592, 0.5838], ["H", "2i", 0.2412, 0.9756, 0.8411], ["H", "2i", 0.3045, 0.5038, 0.5236], ["H", "2i", 0.441, 0.4608, 0.2756], ["H", "2i", 0.4475, 0.7908, 0.5485], ["H", "2i", 0.4912, 0.1542, 0.2057]], "relaxed_in": "r²SCAN+rVV10", "starting_structure": "a measured one from the Crystallography Open Database"}, "ground_state": {"method": "r²SCAN+rVV10", "program": "our DFT code", "energy_above_hull_meV_per_atom": 121, "magnetic_order": "none"}, "run_times": {"this_property": ["Our DFT code, r²SCAN+rVV10 single point with density of states (36 atoms, 4×4×4 k-mesh, 648-point k-mesh for the density of states): 87 s on 16 vCPUs (AMD EPYC)."]}}